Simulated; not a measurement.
{"material": "amorphous Ti₀.₈Zr₀.₂O₂ on Ge", "family": "amorphous insulators on silicon, germanium and other cubic channels", "design": {"channel": "Ge", "host": "Ti", "guest": "Zr", "share": 0.2, "nitrogen": 0}, "what": "one periodic stack of amorphous Ti₀.₈Zr₀.₂O₂ and Ge(001), with two interfaces", "formula": "Ti32Zr8Ge88O96", "method": "A stack is periodic, with two abrupt interfaces on Ge(001), and has no native oxide, interlayer, hydrogen or fixed charge. The insulator has just enough extra anions to take the electrons of the faces' cut bonds. The insulator was melted and quenched between the faces by the learned potential PET-MAD, with every mass set to 25 u, under restraints that keep the channel whole, its back bonds free of anions, the anions apart and the film unpolarised. Then r²SCAN relaxed it for up to about eight steps at one k-point, with the channel's inner planes held, and lined up the two sides by the potentials at their atoms. The insulator's edges are medians over 6 cells of the glass alone, which PET-MAD quenched and r²SCAN relaxed. They are from PBE0 with 1/ε∞ of exact exchange, in one snapshot of PET-MAD's zero-point and 300 K vibrations. The channel's edges are HSE06's at r²SCAN's lattice, with the valence edge raised as spin–orbit coupling raises r²SCAN's. The code is our DFT code, but for the channel's lattice and spin–orbit shift and the glass's ε∞, which are VASP's.", "check_against_measurements": {"summary": "This method failed its check, against internal photoemission from one group on 12 channels and photoemission from seven groups on silicon. Between channels, a change in the insulator's conduction edge over the channel's valence edge was 0.68 eV off (root mean square), where 0.5 was allowed and predicting no change gives 0.70. A change of insulator was 0.69 eV off for electrons, against 0.64, and 0.87 for holes, against 0.92. Without silica, both were about twice as far off as predicting no change. Against internal photoemission, the conduction edges of insulators other than silica lay 0.5 eV too low on silicon, on average, and 0.5 eV too high on germanium. Barriers for holes were 0.7 eV too high on average, and Al₂O₃'s and HfO₂'s on silicon 0.9 to 2.3 eV too high. Nine of the alloy channels weren't compared, SiGe among them. The channel's gap, which the barrier for electrons subtracts, is unchecked, as are the density, the permittivity and the bonds.", "properties": {}}, "caveats": ["The potential feels no long-range field, and it sets where the ions near the interface end up, and so the interface's dipole. Melting eight pairs again in r²SCAN moved their mean barriers by up to 0.7 eV, and the standard errors leave that out.", "A stack has a gap if r²SCAN gives it over 0.3 eV at its one k-point. The others are averaged in, and the mean is unsound if they are the majority.", "By our own rule, a cell is partly crystallised if its cations' strongest Bragg peak is over half a perfect crystal's. Glassy ones have 0.15 to 0.4 of it, and some lie between.", "The hybrid's gaps of these glasses can miss those of real films by about 2 eV either way. Silica's is 9.9 eV against a measured 8.9 (Afanas'ev and Stesmans, 2000)."], "this_stack": {"electron_barrier_ev": 1.073, "hole_barrier_ev": 3.09, "r2scan_gap_at_one_k_point_ev": 0.839}, "mean_of_all_stacks": {"electron_barrier_ev": 1.219, "hole_barrier_ev": 2.943, "percent_with_a_gap": 90.0}, "partly_crystallised": false, "strongest_bragg_peak_of_the_cations": 0.325, "mean_atom_of_the_channel_faces": {"bonds_to_insulator_anions": 2.125, "bonds_to_insulator_cations": 0.0, "bonds_along_the_face": 0.0, "share_with_under_four_bonds": 0.0}, "largest_force_left_ev_angstrom": 0.075, "quench_ps": 13.8, "structure_from_learned_potential": {"lattice_angstrom": [[11.361, 0.0, 0.0], [0.0, 11.361, 0.0], [0.0, 0.0, 30.212]], "sites_fractional": [["Ge", 0.9936, 0.9227, 0.4921], ["Ge", 0.2676, 0.2696, 0.4637], ["Ge", 0.9653, 0.4931, 0.4706], ["Ge", 0.2809, 0.7767, 0.4727], ["Ge", 0.5018, 0.9822, 0.4704], ["Ge", 0.7781, 0.2644, 0.471], ["Ge", 0.4776, 0.4823, 0.4674], ["Ge", 0.7703, 0.7634, 0.463], ["Ge", 0.1165, 0.382, 0.4244], ["Ge", 0.3903, 0.129, 0.4239], ["Ge", 0.1274, 0.8812, 0.4282], ["Ge", 0.3721, 0.6276, 0.4232], ["Ge", 0.6279, 0.3693, 0.4245], ["Ge", 0.9002, 0.1125, 0.4305], ["Ge", 0.628, 0.8736, 0.4199], ["Ge", 0.8827, 0.6307, 0.4172], ["Ge", 0.9972, 0.2482, 0.3776], ["Ge", 0.2529, 0.0062, 0.3791], ["Ge", 0.0102, 0.7576, 0.3758], ["Ge", 0.2455, 0.503, 0.3772], ["Ge", 0.5053, 0.2526, 0.3753], ["Ge", 0.757, 0.0091, 0.3785], ["Ge", 0.5, 0.7484, 0.3758], ["Ge", 0.7486, 0.501, 0.3765], ["Ge", 0.125, 0.125, 0.329], ["Ge", 0.375, 0.375, 0.329], ["Ge", 0.125, 0.625, 0.329], ["Ge", 0.375, 0.875, 0.329], ["Ge", 0.625, 0.125, 0.329], ["Ge", 0.875, 0.375, 0.329], ["Ge", 0.625, 0.625, 0.329], ["Ge", 0.875, 0.875, 0.329], ["Ge", 0.0, 0.0, 0.282], ["Ge", 0.25, 0.25, 0.282], ["Ge", 0.0, 0.5, 0.282], ["Ge", 0.25, 0.75, 0.282], ["Ge", 0.5, 0.0, 0.282], ["Ge", 0.75, 0.25, 0.282], ["Ge", 0.5, 0.5, 0.282], ["Ge", 0.75, 0.75, 0.282], ["Ge", 0.125, 0.375, 0.235], ["Ge", 0.375, 0.125, 0.235], ["Ge", 0.125, 0.875, 0.235], ["Ge", 0.375, 0.625, 0.235], ["Ge", 0.625, 0.375, 0.235], ["Ge", 0.875, 0.125, 0.235], ["Ge", 0.625, 0.875, 0.235], ["Ge", 0.875, 0.625, 0.235], ["Ge", 0.0, 0.25, 0.188], ["Ge", 0.25, 0.0, 0.188], ["Ge", 0.0, 0.75, 0.188], ["Ge", 0.25, 0.5, 0.188], ["Ge", 0.5, 0.25, 0.188], ["Ge", 0.75, 0.0, 0.188], ["Ge", 0.5, 0.75, 0.188], ["Ge", 0.75, 0.5, 0.188], ["Ge", 0.125, 0.125, 0.141], ["Ge", 0.375, 0.375, 0.141], ["Ge", 0.125, 0.625, 0.141], ["Ge", 0.375, 0.875, 0.141], ["Ge", 0.625, 0.125, 0.141], ["Ge", 0.875, 0.375, 0.141], ["Ge", 0.625, 0.625, 0.141], ["Ge", 0.875, 0.875, 0.141], ["Ge", 0.9986, 0.0029, 0.0917], ["Ge", 0.2463, 0.252, 0.0945], ["Ge", 0.9949, 0.5085, 0.0928], ["Ge", 0.2414, 0.7529, 0.0945], ["Ge", 0.5065, 0.9999, 0.0955], ["Ge", 0.7444, 0.2539, 0.0934], ["Ge", 0.4979, 0.5008, 0.0934], ["Ge", 0.7505, 0.7513, 0.0921], ["Ge", 0.1205, 0.3793, 0.0495], ["Ge", 0.3784, 0.1252, 0.0527], ["Ge", 0.1197, 0.8733, 0.0439], ["Ge", 0.3651, 0.6247, 0.0509], ["Ge", 0.6193, 0.3781, 0.0447], ["Ge", 0.8694, 0.1312, 0.047], ["Ge", 0.6303, 0.882, 0.0461], ["Ge", 0.8757, 0.6366, 0.0418], ["Ge", 0.973, 0.2816, 0.0036], ["Ge", 0.2851, 0.9744, 0.0091], ["Ge", 0.9753, 0.7847, 0.9899], ["Ge", 0.2438, 0.5008, 0.0024], ["Ge", 0.5014, 0.2352, 0.9995], ["Ge", 0.7513, 0.0118, 0.9957], ["Ge", 0.4806, 0.7639, 0.0095], ["Ge", 0.7622, 0.4881, 0.9986], ["O", 0.3828, 0.8679, 0.9857], ["O", 0.2727, 0.7364, 0.5296], ["O", 0.7065, 0.5157, 0.9447], ["O", 0.8279, 0.8017, 0.6668], ["Ti", 0.1848, 0.0324, 0.9142], ["Ti", 0.6002, 0.633, 0.9142], ["Ti", 0.8366, 0.7299, 0.7692], ["Ti", 0.6883, 0.253, 0.5801], ["O", 0.7285, 0.8385, 0.7629], ["O", 0.993, 0.4751, 0.64], ["O", 0.5488, 0.9217, 0.6956], ["Ti", 0.9331, 0.0012, 0.9189], ["O", 0.8423, 0.6125, 0.5915], ["O", 0.7449, 0.6611, 0.5059], ["O", 0.944, 0.3319, 0.8746], ["O", 0.6881, 0.3134, 0.644], ["Ti", 0.9106, 0.0375, 0.5883], ["Ti", 0.7695, 0.7622, 0.6111], ["O", 0.0064, 0.0297, 0.5352], ["O", 0.1944, 0.8261, 0.8058], ["O", 0.4278, 0.8523, 0.8341], ["O", 0.7525, 0.0783, 0.5923], ["O", 0.5131, 0.6771, 0.6902], ["O", 0.8622, 0.3871, 0.6943], ["O", 0.6155, 0.1271, 0.9854], ["Zr", 0.6567, 0.9903, 0.7366], ["O", 0.988, 0.7216, 0.9366], ["O", 0.3386, 0.4112, 0.9704], ["O", 0.965, 0.7993, 0.7419], ["O", 0.6635, 0.3829, 0.736], ["Ti", 0.3289, 0.3365, 0.915], ["O", 0.4723, 0.4682, 0.6235], ["O", 0.1255, 0.2795, 0.8239], ["O", 0.3109, 0.5897, 0.8128], ["O", 0.2998, 0.2288, 0.7453], ["O", 0.163, 0.4113, 0.9092], ["O", 0.9934, 0.5587, 0.5221], ["O", 0.1007, 0.9271, 0.7038], ["O", 0.0934, 0.0826, 0.7741], ["O", 0.2094, 0.0837, 0.6051], ["O", 0.3672, 0.3764, 0.4932], ["O", 0.8569, 0.0259, 0.7212], ["Ti", 0.1636, 0.812, 0.7466], ["O", 0.63, 0.6481, 0.5876], ["O", 0.3965, 0.4031, 0.8684], ["O", 0.2569, 0.9104, 0.8883], ["O", 0.2071, 0.4293, 0.7397], ["Ti", 0.1808, 0.5425, 0.7833], ["O", 0.6499, 0.8681, 0.6052], ["O", 0.4218, 0.2376, 0.667], ["O", 0.2056, 0.3969, 0.6567], ["O", 0.5145, 0.5436, 0.5193], ["O", 0.0368, 0.7884, 0.5182], ["Zr", 0.4129, 0.4027, 0.5652], ["O", 0.8743, 0.7076, 0.8258], ["O", 0.5352, 0.5758, 0.7907], ["O", 0.7043, 0.2755, 0.8976], ["Ti", 0.1354, 0.4738, 0.6065], ["O", 0.2658, 0.0691, 0.9645], ["O", 0.9866, 0.4629, 0.7577], ["O", 0.5458, 0.1646, 0.5963], ["O", 0.2268, 0.8359, 0.6257], ["O", 0.0333, 0.2279, 0.9544], ["Ti", 0.4556, 0.5424, 0.8422], ["O", 0.1412, 0.6551, 0.7446], ["O", 0.6335, 0.1569, 0.7108], ["O", 0.5658, 0.0295, 0.7893], ["Zr", 0.699, 0.5296, 0.5455], ["Ti", 0.5846, 0.2881, 0.6893], ["Ti", 0.0915, 0.5759, 0.9111], ["O", 0.8376, 0.4084, 0.488], ["Ti", 0.809, 0.453, 0.6401], ["O", 0.3792, 0.8933, 0.4826], ["O", 0.4097, 0.7155, 0.617], ["O", 0.3131, 0.0207, 0.6713], ["Ti", 0.8144, 0.4239, 0.7545], ["O", 0.0491, 0.2225, 0.6998], ["O", 0.3271, 0.2533, 0.5799], ["Zr", 0.1312, 0.1929, 0.5623], ["O", 0.6888, 0.5455, 0.661], ["O", 0.111, 0.3677, 0.5657], ["O", 0.5673, 0.9985, 0.5227], ["O", 0.5474, 0.0629, 0.8825], ["O", 0.9054, 0.2573, 0.7732], ["O", 0.8194, 0.4306, 0.8168], ["O", 0.2408, 0.2024, 0.9002], ["O", 0.1874, 0.6737, 0.8853], ["Ti", 0.9719, 0.1416, 0.7421], ["Ti", 0.0816, 0.2658, 0.8981], ["O", 0.5467, 0.6814, 0.9678], ["O", 0.9171, 0.5597, 0.8942], ["Ti", 0.5338, 0.6078, 0.6337], ["Ti", 0.9923, 0.38, 0.8173], ["Ti", 0.2188, 0.1707, 0.7926], ["O", 0.7745, 0.0633, 0.9379], ["O", 0.0701, 0.9558, 0.9467], ["Ti", 0.3805, 0.1271, 0.622], ["O", 0.3034, 0.8163, 0.7188], ["Ti", 0.1707, 0.9688, 0.6484], ["Ti", 0.3235, 0.3434, 0.704], ["O", 0.0806, 0.5097, 0.831], ["O", 0.4585, 0.4211, 0.7142], ["Zr", 0.5868, 0.5555, 0.7315], ["O", 0.1028, 0.6498, 0.5963], ["O", 0.2834, 0.5324, 0.581], ["O", 0.188, 0.182, 0.5007], ["O", 0.7182, 0.7324, 0.9005], ["Ti", 0.9325, 0.9005, 0.693], ["O", 0.5878, 0.3669, 0.555], ["O", 0.9021, 0.8898, 0.8815], ["O", 0.6198, 0.5119, 0.8695], ["Ti", 0.976, 0.686, 0.5588], ["Ti", 0.4647, 0.0056, 0.8337], ["Zr", 0.7803, 0.4322, 0.8844], ["O", 0.7679, 0.5856, 0.7478], ["Ti", 0.8718, 0.7272, 0.8856], ["Ti", 0.2853, 0.7856, 0.8523], ["O", 0.7916, 0.3964, 0.5822], ["Ti", 0.2654, 0.7011, 0.5859], ["O", 0.8409, 0.8934, 0.4838], ["O", 0.8705, 0.9008, 0.9775], ["O", 0.9719, 0.1793, 0.5941], ["Zr", 0.4096, 0.8517, 0.6676], ["O", 0.4777, 0.2499, 0.9406], ["O", 0.7355, 0.2129, 0.5232], ["O", 0.0413, 0.0973, 0.8853], ["Ti", 0.6257, 0.1553, 0.9203], ["O", 0.3276, 0.089, 0.8227], ["O", 0.454, 0.6573, 0.8834], ["O", 0.8809, 0.8321, 0.5785], ["O", 0.4447, 0.9774, 0.6093], ["O", 0.8692, 0.3823, 0.98], ["O", 0.9904, 0.9738, 0.6377], ["Ti", 0.5941, 0.0038, 0.5817], ["O", 0.1428, 0.5805, 0.97], ["Zr", 0.0481, 0.3971, 0.6983]]}, "structure_after_r2scan": {"lattice_angstrom": [[11.361, 0.0, 0.0], [0.0, 11.361, 0.0], [0.0, 0.0, 30.212]], "sites_fractional": [["Ge", 0.001, 0.9072, 0.4919], ["Ge", 0.2651, 0.2637, 0.4622], ["Ge", 0.9633, 0.4857, 0.4688], ["Ge", 0.2853, 0.7679, 0.4707], ["Ge", 0.4955, 0.977, 0.4685], ["Ge", 0.7799, 0.2577, 0.4692], ["Ge", 0.4784, 0.4723, 0.4656], ["Ge", 0.7713, 0.7581, 0.4641], ["Ge", 0.1151, 0.3761, 0.4234], ["Ge", 0.3879, 0.1254, 0.4228], ["Ge", 0.1295, 0.8702, 0.428], ["Ge", 0.3774, 0.622, 0.4222], ["Ge", 0.6265, 0.3603, 0.424], ["Ge", 0.9052, 0.109, 0.43], ["Ge", 0.629, 0.8707, 0.4209], ["Ge", 0.8799, 0.6266, 0.417], ["Ge", 0.9944, 0.2453, 0.376], ["Ge", 0.2502, 0.0019, 0.3786], ["Ge", 0.0076, 0.7538, 0.375], ["Ge", 0.2444, 0.5012, 0.3767], ["Ge", 0.5022, 0.2492, 0.3738], ["Ge", 0.7579, 0.0089, 0.3784], ["Ge", 0.5015, 0.7482, 0.3751], ["Ge", 0.7457, 0.4968, 0.376], ["Ge", 0.125, 0.125, 0.329], ["Ge", 0.375, 0.375, 0.329], ["Ge", 0.125, 0.625, 0.329], ["Ge", 0.375, 0.875, 0.329], ["Ge", 0.625, 0.125, 0.329], ["Ge", 0.875, 0.375, 0.329], ["Ge", 0.625, 0.625, 0.329], ["Ge", 0.875, 0.875, 0.329], ["Ge", 0.0, 0.0, 0.282], ["Ge", 0.25, 0.25, 0.282], ["Ge", 0.0, 0.5, 0.282], ["Ge", 0.25, 0.75, 0.282], ["Ge", 0.5, 0.0, 0.282], ["Ge", 0.75, 0.25, 0.282], ["Ge", 0.5, 0.5, 0.282], ["Ge", 0.75, 0.75, 0.282], ["Ge", 0.125, 0.375, 0.235], ["Ge", 0.375, 0.125, 0.235], ["Ge", 0.125, 0.875, 0.235], ["Ge", 0.375, 0.625, 0.235], ["Ge", 0.625, 0.375, 0.235], ["Ge", 0.875, 0.125, 0.235], ["Ge", 0.625, 0.875, 0.235], ["Ge", 0.875, 0.625, 0.235], ["Ge", 0.0, 0.25, 0.188], ["Ge", 0.25, 0.0, 0.188], ["Ge", 0.0, 0.75, 0.188], ["Ge", 0.25, 0.5, 0.188], ["Ge", 0.5, 0.25, 0.188], ["Ge", 0.75, 0.0, 0.188], ["Ge", 0.5, 0.75, 0.188], ["Ge", 0.75, 0.5, 0.188], ["Ge", 0.125, 0.125, 0.141], ["Ge", 0.375, 0.375, 0.141], ["Ge", 0.125, 0.625, 0.141], ["Ge", 0.375, 0.875, 0.141], ["Ge", 0.625, 0.125, 0.141], ["Ge", 0.875, 0.375, 0.141], ["Ge", 0.625, 0.625, 0.141], ["Ge", 0.875, 0.875, 0.141], ["Ge", 0.002, 0.9988, 0.092], ["Ge", 0.2489, 0.2485, 0.0949], ["Ge", 0.9972, 0.506, 0.093], ["Ge", 0.2445, 0.749, 0.0943], ["Ge", 0.5071, 0.9997, 0.0953], ["Ge", 0.7457, 0.2508, 0.0935], ["Ge", 0.5012, 0.497, 0.094], ["Ge", 0.7525, 0.7489, 0.0926], ["Ge", 0.1239, 0.3753, 0.0497], ["Ge", 0.3774, 0.1213, 0.0509], ["Ge", 0.1234, 0.8689, 0.0428], ["Ge", 0.3699, 0.6195, 0.0507], ["Ge", 0.6195, 0.3724, 0.0437], ["Ge", 0.8713, 0.1258, 0.0473], ["Ge", 0.6327, 0.8799, 0.0465], ["Ge", 0.8763, 0.632, 0.0415], ["Ge", 0.9764, 0.2751, 0.0052], ["Ge", 0.291, 0.9649, 0.0074], ["Ge", 0.9773, 0.7774, 0.9907], ["Ge", 0.2497, 0.4936, 0.0032], ["Ge", 0.5045, 0.2272, 0.9989], ["Ge", 0.7548, 0.0062, 0.9961], ["Ge", 0.4878, 0.7577, 0.0103], ["Ge", 0.7669, 0.4791, 0.9994], ["O", 0.3874, 0.8564, 0.9851], ["O", 0.2814, 0.7158, 0.5266], ["O", 0.7116, 0.5024, 0.9446], ["O", 0.8224, 0.7918, 0.6638], ["Ti", 0.1858, 0.0159, 0.9122], ["Ti", 0.6091, 0.622, 0.9159], ["Ti", 0.8412, 0.7085, 0.768], ["Ti", 0.694, 0.2368, 0.5786], ["O", 0.7329, 0.8168, 0.7613], ["O", 0.9991, 0.4608, 0.6398], ["O", 0.5539, 0.8986, 0.6934], ["Ti", 0.934, 0.9893, 0.9194], ["O", 0.8485, 0.5969, 0.5919], ["O", 0.753, 0.6546, 0.5078], ["O", 0.9492, 0.3195, 0.8748], ["O", 0.6936, 0.2942, 0.6431], ["Ti", 0.9127, 0.0203, 0.5867], ["Ti", 0.7705, 0.7458, 0.608], ["O", 0.0155, 0.0142, 0.5354], ["O", 0.1928, 0.8087, 0.8006], ["O", 0.4258, 0.8351, 0.8336], ["O", 0.7539, 0.0604, 0.5897], ["O", 0.5154, 0.6548, 0.6889], ["O", 0.8661, 0.3732, 0.6933], ["O", 0.6164, 0.1179, 0.9843], ["Zr", 0.6594, 0.9682, 0.7351], ["O", 0.9884, 0.7105, 0.9377], ["O", 0.3419, 0.4035, 0.9698], ["O", 0.9666, 0.7731, 0.7369], ["O", 0.667, 0.3611, 0.7346], ["Ti", 0.3296, 0.3271, 0.9151], ["O", 0.4778, 0.4464, 0.6218], ["O", 0.1276, 0.2606, 0.8214], ["O", 0.3172, 0.5933, 0.8151], ["O", 0.2991, 0.2049, 0.7436], ["O", 0.1634, 0.4, 0.9104], ["O", 0.9962, 0.5442, 0.5211], ["O", 0.1026, 0.9063, 0.7014], ["O", 0.0936, 0.0623, 0.7726], ["O", 0.2127, 0.0703, 0.6056], ["O", 0.3666, 0.3692, 0.4917], ["O", 0.8599, 0.0063, 0.7203], ["Ti", 0.1634, 0.7864, 0.7421], ["O", 0.6352, 0.6242, 0.5867], ["O", 0.395, 0.3938, 0.8676], ["O", 0.2465, 0.8923, 0.8839], ["O", 0.2163, 0.411, 0.7416], ["Ti", 0.1961, 0.5295, 0.7838], ["O", 0.6476, 0.8466, 0.5993], ["O", 0.424, 0.2184, 0.6663], ["O", 0.2106, 0.3808, 0.6575], ["O", 0.5246, 0.5268, 0.5175], ["O", 0.044, 0.7736, 0.5183], ["Zr", 0.4181, 0.3832, 0.563], ["O", 0.8844, 0.6941, 0.8244], ["O", 0.5339, 0.5529, 0.7895], ["O", 0.707, 0.2623, 0.8966], ["Ti", 0.1416, 0.4571, 0.6065], ["O", 0.2755, 0.0507, 0.96], ["O", 0.9844, 0.4414, 0.7576], ["O", 0.5502, 0.147, 0.5967], ["O", 0.2312, 0.8192, 0.6213], ["O", 0.0371, 0.215, 0.9565], ["Ti", 0.4678, 0.529, 0.8444], ["O", 0.1418, 0.6283, 0.7417], ["O", 0.6364, 0.1342, 0.7086], ["O", 0.5654, 0.0059, 0.7875], ["Zr", 0.7056, 0.5117, 0.5418], ["Ti", 0.5888, 0.2672, 0.6878], ["Ti", 0.0931, 0.5653, 0.9135], ["O", 0.8305, 0.4069, 0.4867], ["Ti", 0.8135, 0.4387, 0.6394], ["O", 0.3691, 0.895, 0.4823], ["O", 0.414, 0.6951, 0.615], ["O", 0.3178, 0.9988, 0.6702], ["Ti", 0.8162, 0.402, 0.7549], ["O", 0.049, 0.2097, 0.7008], ["O", 0.3338, 0.2345, 0.5779], ["Zr", 0.1323, 0.1747, 0.5613], ["O", 0.6917, 0.5262, 0.6614], ["O", 0.113, 0.3491, 0.567], ["O", 0.5653, 0.995, 0.5203], ["O", 0.5495, 0.0496, 0.8813], ["O", 0.9033, 0.237, 0.7738], ["O", 0.822, 0.4141, 0.8172], ["O", 0.2418, 0.1936, 0.8995], ["O", 0.1835, 0.6601, 0.8837], ["Ti", 0.9715, 0.1241, 0.7419], ["Ti", 0.0833, 0.2529, 0.9007], ["O", 0.5612, 0.6775, 0.969], ["O", 0.9248, 0.5469, 0.8937], ["Ti", 0.5384, 0.5863, 0.6322], ["Ti", 0.9982, 0.3627, 0.8165], ["Ti", 0.2193, 0.1501, 0.7913], ["O", 0.7748, 0.0521, 0.9374], ["O", 0.0722, 0.9432, 0.9464], ["Ti", 0.3846, 0.1099, 0.6209], ["O", 0.3026, 0.7895, 0.7136], ["Ti", 0.176, 0.9495, 0.6469], ["Ti", 0.326, 0.3239, 0.7038], ["O", 0.0908, 0.4908, 0.8277], ["O", 0.4627, 0.3994, 0.7134], ["Zr", 0.5893, 0.5349, 0.7305], ["O", 0.1086, 0.6311, 0.5946], ["O", 0.2885, 0.5132, 0.58], ["O", 0.1888, 0.1753, 0.4999], ["O", 0.7268, 0.7189, 0.8988], ["Ti", 0.9334, 0.8825, 0.6904], ["O", 0.5918, 0.3453, 0.5523], ["O", 0.9062, 0.8788, 0.8812], ["O", 0.6252, 0.4985, 0.8695], ["Ti", 0.9804, 0.67, 0.558], ["Ti", 0.4664, 0.9879, 0.833], ["Zr", 0.7866, 0.4179, 0.8847], ["O", 0.7689, 0.5648, 0.7484], ["Ti", 0.8798, 0.7155, 0.8847], ["Ti", 0.2817, 0.7661, 0.8478], ["O", 0.7938, 0.3821, 0.5814], ["Ti", 0.2707, 0.6826, 0.5831], ["O", 0.8471, 0.8861, 0.4842], ["O", 0.8725, 0.8933, 0.9774], ["O", 0.9726, 0.1619, 0.5937], ["Zr", 0.414, 0.8308, 0.6646], ["O", 0.4791, 0.2405, 0.9397], ["O", 0.748, 0.2008, 0.5221], ["O", 0.0413, 0.0862, 0.8859], ["Ti", 0.6259, 0.1436, 0.9194], ["O", 0.3294, 0.0714, 0.8224], ["O", 0.4643, 0.6432, 0.8857], ["O", 0.8838, 0.8163, 0.5767], ["O", 0.4468, 0.9599, 0.607], ["O", 0.8754, 0.3759, 0.9798], ["O", 0.9931, 0.9559, 0.636], ["Ti", 0.5949, 0.9881, 0.5789], ["O", 0.1489, 0.5748, 0.971], ["Zr", 0.0518, 0.3839, 0.6986]]}, "definitions": "The barrier for holes is the channel's valence edge less the insulator's, and that for electrons is the insulator's conduction edge less the channel's. By our own rule, the glass's valence edge passes over one filled level for every 20 anions, which in oxides usually puts it 0.2 to 0.7 eV under the highest, and with nitrogen can put it further. Its conduction edge passes over up to as many empty levels that are spread over fewer than ten atoms.", "run_times": ["r²SCAN and HSE06 on the channel's crystal in our DFT code (8 atoms): 44 s on 16 vCPUs (Intel Xeon).", "melt, quench and vibrations of the glass with PET-MAD, 6 runs (105 atoms): 916 to 2,461 s each on 4 vCPUs (AMD EPYC, Intel Xeon).", "r²SCAN relaxation of the glass in our DFT code, 6 runs (105 atoms): 199 to 940 s each on 16 vCPUs (AMD EPYC, Intel Xeon).", "levels of the glass in our DFT code, once with HSE06 and twice with dielectric-dependent PBE0, 6 runs (105 atoms): 274 to 733 s each on 16 vCPUs (AMD EPYC, Intel Xeon).", "melt and quench of the insulator on the channel with PET-MAD, 10 runs (224 atoms): 957 to 1,257 s each on 16 vCPUs (AMD EPYC).", "r²SCAN relaxation of the stack in our DFT code, 10 runs (224 atoms): 175 to 385 s each on 16 vCPUs (AMD EPYC, Intel Xeon)."]}